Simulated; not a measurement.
{"formula": "VAu8Al2", "space_group": "Cm", "property": "relaxed structure and formation energy", "method": {"name": "r²SCAN", "program": "our DFT code", "known_error": "On magnetic metals in our tests, it missed measured formation enthalpies by 0.08 eV per atom and volumes by 2% on average. Its competing phases and elements may have used any of our builds. Put on one zero, their energies agreed within 0.13 meV per atom in nine of ten, but about one magnetic run in fifty ended in another state."}, "notes": ["A learned potential took the relaxation's first steps, and DFT finished it. No distortion of lower symmetry was looked for, except any that an order of spins or orbitals brings, so the crystal may be unstable against one.", "The values with spin–orbit coupling rest on a further run, with no atom moved and the spins started along c. All the others leave it out. In our tests on six compounds, our DFT code and VASP differed by 0.01 eV per atom on average in the coupling's effect on the formation energy.", "The hull is built from a list of measured and predicted phases of these elements, in the same method. Most of those were relaxed by a learned potential and then loosely by DFT, which in a few left the potential's cell as it was.", "In our tests the cohesive energies of 22 transition metals missed by 0.4 eV per atom on average, and a compound carries its elements' errors in proportion.", "The states at the Fermi level are averaged over about 0.1 eV.", "A label such as Au1 counts that element's sites, in the structure's order.", "The formation energy is relative to bcc V, fcc Au and fcc Al.", "Our list of phases has no other structure of this formula, so none was compared.", "r²SCAN can give a metal moments that are too large, or that the real one lacks, and can choose the wrong order."], "structure": {"cell": {"a": 7.514, "b": 12.898, "c": 4.737, "beta": 123.59}, "sites": [["V", "2a", 0, 0, 0], ["Au", "2a", 0.332, 0, 0.7037], ["Au", "2a", 0.5809, 0, 0.4243], ["Au", "4b", 0.2524, 0.3077, 0.7796], ["Au", "4b", 0.2738, 0.1739, 0.2833], ["Au", "4b", 0.4584, 0.3858, 0.4685], ["Al", "4b", 0.0367, 0.3405, 0.0586]], "relaxed_in": "r²SCAN", "before_relaxation": {"source": "a calculated one from the Alexandria database", "space_group": "Cm", "cell": {"a": 7.552, "b": 13.093, "c": 4.781, "beta": 124.13}, "sites": [["V", "2a", 0, 0, 0], ["Au", "2a", 0.3368, 0, 0.6933], ["Au", "2a", 0.5864, 0, 0.4156], ["Au", "4b", 0.2536, 0.3091, 0.776], ["Au", "4b", 0.2677, 0.1726, 0.2654], ["Au", "4b", 0.4643, 0.3845, 0.4735], ["Al", "4b", 0.0355, 0.3408, 0.0502]]}}, "values": {"formation_energy_eV_per_atom": -0.158, "energy_above_hull_meV_per_atom": 73, "cohesive_energy_eV_per_atom": 3.72, "band_gap_eV": 0.0, "states_at_fermi_level_per_eV_per_atom": 0.34, "unenhanced_sommerfeld_coefficient_mJ_per_K2_per_mol_of_atoms": 0.81, "density_g_per_cm3": 14.59, "volume_Å3_per_atom": 17.39, "magnetic_order": "antiferromagnetic", "kind_of_order_is_decided_in_this_method": true, "net_moment_μB_per_formula_unit": 0.0, "formation_energy_with_spin_orbit_eV_per_atom": -0.17, "band_gap_with_spin_orbit_eV": 0.0, "states_at_fermi_level_with_spin_orbit_per_eV_per_atom": 0.35, "dimensions_of_bonding": 3, "is_polar": true, "nearest_neighbours_Å": {"Au–Al": 2.56, "V–Au": 2.78}, "neighbours": {"V": "11 Au (10 at 2.78 to 2.92 and 1 at 3.47 Å)", "Au1": "2 Al at 2.56 Å, 6 Au at 2.80 to 2.87 Å and 2 V at 2.85 and 3.47 Å", "Au2": "2 Al at 2.59 Å, 1 V at 2.80 Å and 8 Au at 2.83 to 3.10 Å", "Au3": "3 Al (1 at 2.62, 1 at 2.63 and 1 at 2.89 Å), 8 Au at 2.85 to 3.28 Å and 1 V at 2.92 Å [distorted anticuboctahedron]", "Au4": "3 Al (1 at 2.61, 1 at 2.72 and 1 at 3.07 Å), 1 V at 2.83 Å and 9 Au at 2.87 to 3.31 Å", "Au5": "1 Al at 2.71 Å, 2 V at 2.78 and 2.82 Å and 9 Au at 2.80 to 3.31 Å", "Al": "9 Au at 2.56 to 3.07 Å"}, "lowest_mixture_of_other_formulas": [{"formula": "Au8Al3", "space_group": "R-3c", "share_of_atoms": 0.5, "formation_energy_eV_per_atom": -0.274, "structure_is_from": "the Materials Project"}, {"formula": "VAu2", "space_group": "Immm", "share_of_atoms": 0.273, "formation_energy_eV_per_atom": -0.168, "structure_is_from": "the Materials Project"}, {"formula": "Au4Al", "space_group": "P2_13", "share_of_atoms": 0.227, "formation_energy_eV_per_atom": -0.212, "structure_is_from": "the Materials Project"}], "energy_above_that_mixture_meV_per_atom": 73}, "run_times": {"relaxation_and_ground_state": ["The learned potential PET-OMat, first guess at the structure, which DFT may not use (11 atoms): 10 s on 4 vCPUs (AMD EPYC).", "Our DFT code, r²SCAN single point, 2 runs (11 atoms): 55 s (54 k-points, spin-polarised) and 68 s (240 k-points, light settings) on 4 vCPUs (Intel Xeon).", "Our DFT code, r²SCAN single point, 12 runs (spin-polarised): from 16 s (11 atoms, 240 k-points, light settings) to 2.8 min (22 atoms, 240 k-points) on 16 vCPUs, summing to 12 min.", "Our DFT code, r²SCAN relaxation, 4 runs (spin-polarised): from 40 s (11 atoms, 225 k-points, 7 steps) to 3.4 min (11 atoms, 480 k-points, 7 steps) on 16 vCPUs, summing to 6.8 min.", "Our DFT code, r²SCAN single point with band energies (22 atoms, 240 k-points, bands at 193 k-points, spin-polarised): 3.3 min on 16 vCPUs (AMD EPYC).", "Our DFT code, r²SCAN single point with density of states (22 atoms, 63 k-points, 504-point k-mesh for the density of states, spin-polarised): 3.1 min on 16 vCPUs (Intel Xeon).", "Our DFT code, r²SCAN+SOC single point with density of states (22 atoms, 63 k-points, 504-point k-mesh for the density of states): 2.8 min on 16 vCPUs (AMD EPYC).", "Together these used 7.6 vCPU-hours."]}}